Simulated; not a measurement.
{"formula": "Co2Rh4Ir5", "space_group": "C2/m", "property": "magnetic ground state among collinear orders", "method": {"name": "r²SCAN", "program": "dft", "known_error": "On metals of V to Ni other than oxides and halides in our tests, it told rightly whether a magnet has a net moment or is an antiferromagnet in 82 of 96, made strong magnets' net moments 14% too large on average, and gave moments to 13 of 22 that have no magnetic order. Its competing phases and elements may have used any of our builds. Put on one zero, their energies agreed within 0.13 meV per atom in nine of ten, but about one magnetic run in fifty ended in another state."}, "notes": ["The moments are spins alone, and a site's is that within a sphere whose radius is about 0.4 of its atom's shortest bond.", "A label such as Rh1 counts that element's sites, in the structure's order.", "The values with spin–orbit coupling rest on a further run, with no atom moved and the spins started along c. All the others leave it out.", "r²SCAN puts the magnetic metals Cr, Fe and Co too low in energy beside many of their compounds, so one that has been made can seem unstable, most of all where that element is among its competing phases.", "Plain r²SCAN's moments in the antiferromagnetic metals that we tested were about right where the measured ones are large, but 1 to 2 μB too high where those are about 2 μB or less. Plain r²SCAN also gives moments, small or large, to many metals that have no magnetic order."], "caution": "Some of these results are doubtful; see the notes after them.", "structure": {"cell": {"a": 17.52, "b": 2.685, "c": 6.547, "beta": 104.66}, "sites": [["Co", "4i", 0.0898, 0, 0.7283], ["Rh", "4i", 0.181, 0, 0.456], ["Rh", "4i", 0.4563, 0, 0.6333], ["Ir", "2a", 0, 0, 0], ["Ir", "4i", 0.2748, 0, 0.1834], ["Ir", "4i", 0.3643, 0, 0.9142]], "relaxed_in": "r²SCAN", "starting_structure": "a calculated one from the Alexandria database"}, "values": {"magnetic_order": "antiferromagnetic", "kind_of_order_is_decided_in_this_method": true, "net_moment_μB_per_formula_unit": 0.0, "site_moments_μB": {"Co": [2.06, -2.06], "Rh1": [0.1, -0.1], "Rh2": [0.35, -0.35], "Ir2": [0.17, -0.17], "Ir3": [0.05, -0.05]}, "with_spin_orbit": {"sizes_of_spin_moments_μB": {"Co": 2.05, "Rh": {"from": 0.11, "to": 0.33}, "Ir": {"from": 0.0, "to": 0.15}}}, "without_it_on_the_same_k_points": {"sizes_of_spin_moments_μB": {"Co": 2.06, "Rh": {"from": 0.11, "to": 0.33}, "Ir": {"from": 0.0, "to": 0.17}}}, "list_of_orders": [{"order": "the ground state's order (spins opposed in none of the Co–Co pairs at 2.68 Å, none at 3.73 Å, 1/3 at 5.37 Å and half at 5.99 Å)", "energy_meV_per_magnetic_atom": -19.2}, {"order": "spins opposed in none of the Co–Co pairs at 2.68 Å, none at 3.73 Å, 1/3 at 5.37 Å and all at 5.99 Å", "energy_meV_per_magnetic_atom": -8.0}, {"order": "parallel spins", "energy_meV_per_magnetic_atom": 0}, {"order": "spins opposed in none of the Co–Co pairs at 2.68 Å, none at 3.73 Å, none at 5.37 Å and half at 5.99 Å", "energy_meV_per_magnetic_atom": 2.6}, {"order": "spins opposed in all of the Co–Co pairs at 2.68 Å, all at 3.73 Å, 1/3 at 5.37 Å and 1/4 at 5.99 Å", "energy_meV_per_magnetic_atom": 86}]}, "ground_state": {"method": "r²SCAN", "program": "dft", "energy_above_hull_meV_per_atom": 43}, "notes_on_the_results": {"notes": ["By their coarse meshes of k-points, the list's energies can be several meV off.", "Spins are parallel out to 4.61 Å, and opposed in all of the Co–Co pairs at 5.31 Å and in none at 5.37 Å.", "This is the lowest state found from 17 collinear starts. The list's distances and energies, per Co, are from rougher runs with fewer k-points, on the structure relaxed from parallel spins. With the two compared states relaxed and with the full k-points, this state lies 21 meV per Co below parallel spins. The list leaves out further states, from +10.3 up."]}}